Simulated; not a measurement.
{"formula": "C6H12O14P2Zn", "space_group": "P-1", "property": "effective masses", "method": {"name": "r²SCAN+rVV10 without spin–orbit coupling or phonons, as the bare bands' conductivity masses, averaged over each edge's carriers at 300 K", "program": "The DFT code and BoltzTraP2 26.3.1"}, "notes": ["A carrier's mass is the harmonic mean over directions.", "The distance to the next band is the least at one k-point, among the states within 0.1 eV of the edge.", "A density-of-states mass gives the effective density of states at 300 K, and can lie under the conductivity mass where a band isn't parabolic.", "Values are capped at 50 mₑ. A heavier mass is only rough, and the interpolation's noise can make it far too light.", "Coordinates of k are in the reciprocal axes of the conventional cell.", "The remaining notes are on the crystal's structure and ground state.", "The gap in r²SCAN+rVV10 is typically 20 to 30% too narrow, by our tests."], "caution": "Some of these results are doubtful; see the notes after them.", "values": {"electron_mass_mₑ": 4.1, "electron_masses_by_direction_mₑ": {"at 3° from a": 1.5, "at 5° from the normal to the ac plane": 14, "normal to the ab plane": "over 50"}, "electron_density_of_states_mass_mₑ": 7.1, "effective_density_of_conduction_states_at_300_K_per_cm3": 4.7e+20, "conduction_bottom_at": "near k = (0.52, 0.34, −0.14)", "distance_to_the_next_conduction_band_eV": 0.29, "hole_mass_mₑ": 9.9, "hole_masses_by_direction_mₑ": {"at 7° from b": 5.6, "at 6° from the normal to the bc plane": 11, "at 6° from the normal to the ab plane": 33}, "hole_density_of_states_mass_mₑ": 7.6, "effective_density_of_valence_states_at_300_K_per_cm3": 5.3e+20, "valence_top_at": "zone-boundary point k = (0.5, 0.5, 0.5)", "distance_to_the_next_valence_band_eV": 0.03}, "structure": {"cell": {"a": 5.066, "b": 5.31, "c": 11.747, "alpha": 86.73, "beta": 88.59, "gamma": 86.29}, "sites": [["Zn", "1a", 0, 0, 0], ["H", "2i", 0.0571, 0.9942, 0.3998], ["H", "2i", 0.2112, 0.1564, 0.7982], ["H", "2i", 0.2983, 0.0616, 0.2826], ["H", "2i", 0.3796, 0.7568, 0.8346], ["H", "2i", 0.4385, 0.1254, 0.8879], ["H", "2i", 0.4499, 0.3049, 0.5545], ["C", "2i", -0.0174, 0.6423, 0.6751], ["C", "2i", 0.1328, 0.1252, 0.3355], ["C", "2i", 0.2102, 0.5696, 0.5992], ["P", "2i", 0.2674, 0.4942, 0.1348], ["O", "2i", 0.0861, 0.5485, 0.2485], ["O", "2i", 0.1603, 0.2888, 0.0732], ["O", "2i", 0.2801, 0.7552, 0.078], ["O", "2i", 0.281, 0.045, 0.8605], ["O", "2i", 0.2964, 0.3313, 0.6101], ["O", "2i", 0.3036, 0.7259, 0.5309], ["O", "2i", 0.4504, 0.5826, 0.8177]], "relaxed_in": "r²SCAN+rVV10", "starting_structure": "a measured one from the Crystallography Open Database"}, "ground_state": {"method": "r²SCAN+rVV10", "program": "dft", "energy_above_hull_meV_per_atom": 133, "magnetic_order": "none"}, "notes_on_the_results": {"notes": ["The conduction band comes within 0.02 eV of its bottom at the zone-boundary point k = (0.5, 0.5, 0.5) too.", "Electrons, whose edge lies at a point near k = (0.52, 0.34, −0.14): 1.52 mₑ at 3° from a, 13.8 at 5° from the normal to the ac plane and 470 normal to the ab plane, with a harmonic mean of 4.09. Their band comes within 0.02 eV of that edge at the zone-boundary point k = (0.5, 0.5, 0.5), where the gap counts as direct. Their density-of-states mass, with all bands and valleys, is 7.10 mₑ. At the edge's own wavevector, the next band lies 0.41 eV higher. Among the states within 0.1 eV of the edge, that vertical distance falls to about 0.29 eV.", "The remaining notes are on the crystal's structure and ground state.", "Its volume ends 6% smaller than in the measured structure from which it began. The calculation leaves out thermal and zero-point expansion."], "on_the_method": {"known_error": "We have no test on bands as narrow as its electrons' and holes', whose masses depend strongly on the functional, and whose real carriers often hop as small polarons."}}, "run_times": {"this_property": ["r²SCAN+rVV10 single point with band energies, 5 runs (35 atoms, 32 k-points): from 5 s (bands at 1 k-point) to 29 s (bands at 320 k-points) on 16 vCPUs (AMD EPYC), summing to 88 s.", "BoltzTraP2, band interpolation and Boltzmann transport (35 atoms, 4 bands, 335 irreducible k-points): 3 s on 4 vCPUs (Intel Xeon).", "Together these used 24 vCPU-minutes."]}}